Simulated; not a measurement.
{"formula": "BaPoS3", "space_group": "Pnma", "property": "orbital make-up of the electronic states", "method": {"name": "r²SCAN+rVV10, with Löwdin's projections of the states", "program": "our DFT code", "known_error": "In our tests on 61 crystals, our DFT code and VASP agreed within 0.05 eV on a centre and 1 point on a share nine times in ten, but another choice of orbitals often changes a share by 10 to 60% of itself, and typically moves a centre by 0.1 eV, or by 0.3 for an early metal's d and 0.7 for a metal's p."}, "notes": ["Our DFT code projects the states on free atoms' orbitals, made orthogonal by Löwdin's method, and our own script averages over energy, so counts and shares are approximate.", "A shell's centre is the mean energy of the middle 80% of its filled states, over all its element's atoms, and its marks are the means around their 10% and 90% points. Its count includes its share of the bonds, so a formally empty shell has one too.", "Energies are from the valence-band top, and states are counted down to −17 eV. A shell may have gaps between its marks, so its centre is a mean and needn't be a level. Weight in a distant band can pull a mark far out, and the centre too.", "The shares of the highest filled and the lowest empty state are means over any states that are degenerate with them. Those within 0.3 eV can differ, since a flatter band nearby can outweigh that state.", "The rest of the states lies in shells that aren't named, such as most elements' outer s, or in no orbital, as between the atoms. Most metals' empty p shells aren't projected on, so their neighbours' counts and shares take in part of that weight.", "The empty d shell of Ba is projected on for the shares, and not for the counts.", "The d shell of Ba is wide enough to take in part of the neighbours' states, so its weight in the filled states can be too high.", "These states are calculated without spin–orbit coupling, which would split Ba 5p and Po 6p.", "The remaining notes are on the crystal's structure and ground state.", "Nearly all the compounds of Po from which the hull is built are copies of like elements' compounds, so a missing competing phase is likelier than usual.", "Without spin–orbit coupling, the gap in r²SCAN+rVV10 of a compound of Pb, Bi or Po can be far wider than the real one, as it is in PbTe and Bi₂Te₃.", "With spin–orbit coupling a gap in r²SCAN+rVV10 is usually too narrow, so it needn't be nearer the real one than the gap without."], "structure": {"cell": {"a": 7.205, "b": 7.036, "c": 11.205}, "sites": [["Ba", "4c", 0.245, 0.25, 0.0888], ["Po", "4c", 0.4443, 0.25, 0.7516], ["S", "4c", 0.1293, 0.25, 0.5584], ["S", "8d", 0.1311, 0.5126, 0.8436]], "relaxed_in": "r²SCAN+rVV10", "starting_structure": "a guess, made by putting other elements into another crystal's structure, with its cell estimated from like compounds, by learned potentials and a fit to DFT's volumes"}, "values": {"filled_shells": {"Ba 5p": {"electrons_per_atom": 6.0, "centre_eV": -12.17, "lower_mark_eV": -12.6, "upper_mark_eV": -11.3}, "Po 6p": {"electrons_per_atom": 3.0, "centre_eV": null, "lower_mark_eV": null, "upper_mark_eV": -2.1}, "S 3p": {"electrons_per_atom": 4.9, "centre_eV": -1.63, "lower_mark_eV": -4.2, "upper_mark_eV": -0.4}}, "shares_within_0.3_eV_of_the_valence_band_top_percent": {"S 3p": 86, "Po 6p": 4, "Ba 5d": 3, "the rest": 7}, "shares_within_0.3_eV_of_the_conduction_band_bottom_percent": {"Po 6p": 45, "S 3p": 28, "Ba 5d": 13, "the rest": 14}, "shares_of_the_highest_filled_state_percent": {"S 3p": 82, "Po 6p": 6, "Ba 5d": 2, "the rest": 9}, "shares_of_the_lowest_empty_state_percent": {"Po 6p": 44, "S 3p": 25, "Ba 5d": 16, "the rest": 15}}, "ground_state": {"method": "r²SCAN+rVV10", "program": "our DFT code", "energy_above_hull_meV_per_atom": 0, "magnetic_order": "none"}, "notes_on_the_results": {"notes": ["Part of Po 6p lies far down, among the s bands, which pull its lower mark down to −11.7 eV, and can pull its centre too, which comes out at −4.63 eV, so neither is given as a value.", "The highest energy at which Ba 5p holds most of the states is −12.13 eV, and the next band begins 0.30 eV above that."]}, "run_times": {"this_property": ["Our DFT code, r²SCAN+rVV10 single point with density of states, 2 runs (20 atoms, 48 k-points, 320-point k-mesh for the density of states): 29 to 92 s each on 16 vCPUs.", "Of these, the runs added for the analysis of the shells (methods run: r²SCAN+rVV10) used 7.7 vCPU-minutes.", "Of these, the runs added for the analysis of the band edges (methods run: r²SCAN+rVV10) used 25 vCPU-minutes.", "A calculation may also rest on runs that weren't added for it."]}}